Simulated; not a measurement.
{"formula": "Zr2CoCuGe2", "space_group": "P3m1", "property": "plasma frequency and Fermi velocity", "method": {"name": "r²SCAN", "program": "The DFT code and BoltzTraP2 26.3.1", "known_error": "In our tests on 28 metals, its plasma frequencies missed the measured ones by 13% in the median and were mostly too high, most of all in the magnets Fe and FeSn, at 1.7 and 2.6 times the measured."}, "notes": ["BoltzTraP2 interpolated the bands from 656 irreducible k-points. The sums over the Fermi surface are at 300 K, without spin–orbit coupling. The plasma frequency is Drude's, unscreened. All electrons are taken to have one mean free path λ, which isn't calculated. Correlations that make electrons heavier are left out.", "The remaining notes are on the crystal's structure and ground state.", "r²SCAN puts the magnetic metals Cr, Fe and Co too low in energy beside many of their compounds, so one that has been made can seem unstable, most of all where that element is among its competing phases."], "caution": "Some of these results are doubtful; see the notes after them.", "values": {"plasma_frequency_eV": 0.95, "rms_fermi_velocity_1e5_m_per_s": 2.25, "resistivity_times_mean_free_path_1e-16_ohm_m2": 186, "lowest_plasma_frequency_eV": 0.6, "highest_plasma_frequency_eV": 1.08, "resistivity_times_mean_free_path_along_best_axis_1e-16_ohm_m2": 166, "resistivity_times_mean_free_path_along_worst_axis_1e-16_ohm_m2": 247}, "structure": {"cell": {"a": 4.109, "c": 6.583}, "sites": [["Zr", "1a", 0, 0, 0], ["Zr", "1a", 0, 0, 0.4824], ["Co", "1b", "1/3", "2/3", 0.155], ["Cu", "1c", "2/3", "1/3", 0.6763], ["Ge", "1b", "1/3", "2/3", 0.7625], ["Ge", "1c", "2/3", "1/3", 0.25]], "relaxed_in": "r²SCAN", "starting_structure": "a calculated one, made by putting other elements into a structure from the Materials Project or the Crystallography Open Database and relaxing it with the learned potential PET-OMat"}, "ground_state": {"method": "r²SCAN", "program": "dft", "energy_above_hull_meV_per_atom": 14, "magnetic_order": "none"}, "notes_on_the_results": {"notes": ["The plasma frequency is 1.08 eV in the ab plane and 0.60 along c, with a root mean square of 0.95. On their own k-mesh, these sums have 0.11 states per eV and atom at the Fermi level.", "The resistivity times λ is 166 × 10⁻¹⁶ Ω m² in the ab plane and 247 along c, with a harmonic mean of 186.", "In this method it has few carriers, whose number rests on a slight overlap of the bands, so these figures are only rough.", "The remaining notes are on the crystal's structure and ground state.", "The ground state's bands, in r²SCAN, touch or overlap only slightly, and that functional can close a real gap."]}, "run_times": {"this_property": ["r²SCAN single point with band energies, 4 runs (6 atoms, 576 k-points): from 19 s (bands at 94 k-points) to 42 s (bands at 320 k-points) on 4 vCPUs (AMD EPYC), summing to 2.1 min.", "r²SCAN single point with band energies (6 atoms, 576 k-points, bands at 656 k-points): 17 s on 16 vCPUs (AMD EPYC).", "BoltzTraP2, band interpolation and Boltzmann transport, 3 runs (6 atoms, 3 bands): from 3 s (94 irreducible k-points) to 4 s (656 irreducible k-points) on 4 vCPUs (AMD EPYC), summing to 10 s.", "Together these used 14 vCPU-minutes."]}}